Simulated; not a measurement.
{"formula": "AgC5O3NH4S", "space_group": "C2", "property": "surface energy and band edges", "of": {"face": "(0 0 1)", "termination": "half a plane of Ag, with H at 0.33 Å beneath it as cut"}, "method": {"name": "r²SCAN+rVV10 on a slab", "program": "dft"}, "notes": ["The cut leaves half of one plane on each side, and a face that ends in a whole plane can have very different values.", "The slab is bare and stoichiometric. A learned potential (PET-OMat) chose its cut and starting positions, from which r²SCAN+rVV10 relaxed it, with its middle held.", "The remaining notes are on the crystal's structure and ground state.", "r²SCAN+rVV10 puts Cu's and Ag's filled d levels too high, so such a compound's gap is typically 0.6 to 1.1 eV too narrow, and can close."], "caution": "Some of these results are doubtful; see the notes after them.", "values": {"surface_energy_J_per_m2": null, "ionisation_energy_eV": null, "electron_affinity_eV": null}, "structure": {"cell": {"a": 14.829, "b": 5.332, "c": 7.956, "beta": 95.23}, "sites": [["Ag", "2a", 0, 0, 0], ["Ag", "2b", 0, 0.1071, 0.5], ["C", "4c", 0.1434, 0.2584, 0.2575], ["C", "4c", 0.165, 0.8707, 0.3848], ["C", "4c", 0.2174, 0.5429, 0.7646], ["C", "4c", 0.2278, 0.2491, 0.1952], ["C", "4c", 0.2498, 0.3485, 0.6707], ["O", "4c", 0.0474, 0.6415, 0.6889], ["O", "4c", 0.0889, 0.2583, 0.8448], ["O", "4c", 0.1078, 0.6678, 0.9853], ["N", "4c", 0.1132, 0.075, 0.3532], ["H", "4c", 0.0988, 0.4172, 0.2314], ["H", "4c", 0.1358, 0.7252, 0.4582], ["H", "4c", 0.2092, 0.1828, 0.6425], ["H", "4c", 0.2499, 0.9005, 0.8817], ["S", "4c", 0.105, 0.528, 0.8264]], "relaxed_in": "r²SCAN+rVV10", "starting_structure": "a measured one from the Crystallography Open Database", "slab": {"atoms": 120, "thickness_A": 15.8, "surface_cell": {"a": 5.33, "b": 14.83, "gamma": 90.0}}}, "ground_state": {"method": "r²SCAN+rVV10", "program": "dft", "energy_above_hull_meV_per_atom": 286, "magnetic_order": "none"}, "notes_on_the_results": {"notes": ["More than 3.5 Å below the face, neighbouring atoms move 0.8 Å against each other as the slab relaxes, so it may no longer be a piece of this crystal. So its figures are unreliable, and none is given as a value.", "The cut breaks 2.5 Ag–N (2.14 Å) bonds per nm², besides 5.1 Ag–O (2.95 to 3.04 Å) contacts, for the two new faces together."], "on_the_method": {"known_error": "None applies, since it gives no value."}}, "run_times": {"this_property": ["The learned potential PET-OMat, first guess at the structure, which DFT may not use (30 atoms): 18 s on 4 vCPUs (AMD EPYC).", "The learned potential PET-OMat, screening and relaxations of candidate slabs, 5 runs: from 4.5 min (at most 128 atoms, 1 face) to 17 min (at most 128 atoms, 13 faces) on 16 vCPUs (AMD EPYC), summing to 44 min.", "r²SCAN+rVV10 relaxation in a fixed cell, 4 runs (cell with vacuum): from 73 s (120 atoms, 4 k-points, 12 steps) to 2.2 min (120 atoms, 6 k-points, 16 steps) on 16 vCPUs (AMD EPYC), summing to 7.2 min.", "r²SCAN+rVV10 single point, 17 runs: from 11 s (30 atoms, 64 k-points) to 3.0 min (90 atoms, 77 k-points, cell with vacuum) on 16 vCPUs (AMD EPYC), summing to 14 min.", "r²SCAN+rVV10 single point with band energies, 2 runs: 8 s (30 atoms, 36 k-points, bands at 1 k-point) and 3.3 min (180 atoms, 8 k-points, bands at 18 k-points, cell with vacuum) on 16 vCPUs (AMD EPYC).", "r²SCAN+rVV10 single point with band energies (30 atoms, 30 k-points, bands at 1 k-point): 20 s on 4 vCPUs (AMD EPYC).", "HSE06 single point with band energies (30 atoms, 36 k-points, bands at 3 k-points): 51 s on 16 vCPUs (AMD EPYC).", "HSE06 single point (120 atoms, 3 k-points, cell with vacuum): 2.2 min on 16 vCPUs (AMD EPYC).", "Together these used 19 vCPU-hours.", "These runs were for 6 cuts of its faces together."]}}